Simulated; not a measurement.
{"formula": "CaMg2Se3", "space_group": "Immm", "property": "lattice thermal conductivity", "of": {"temperature_K": 300}, "method": {"name": "the phonons' Boltzmann equation with three-phonon, four-phonon and isotope scattering, and wave-like tunnelling between branches, on forces from r²SCAN", "program": "The DFT code, phono3py 4.13 and FourPhonon 1.3, with our own scripts for the force constants", "known_error": "In our test of r²SCAN near 300 K on 7 crystals with such strongly damped phonons, it was typically a factor of 1.4 from the measured value, and mostly too low."}, "notes": ["Ca and Mg are ordered here on sites with like surroundings, over which a real sample may mix them at random. The conductivity is the ordered model's. Scattering by disorder is left out, so the disordered alloy's may be several times lower, above all where it mixes unlike masses.", "The conductivity is a mean over directions, for the perfect lattice as it is at 0 K, whether or not that survives to this temperature.", "The force constants were fitted to the forces in 156 randomly displaced supercells, with Born charges found by perturbation theory with r²SCAN.", "The strongest bonds set the cubic forces' share, which says little of a loosely held atom.", "The carriers' medians are weighted by the heat that each mode carries, and that of the free path needn't be the product of the other two. These medians follow whichever modes still carry the heat, so more scattering can raise them.", "Branches are counted from the lowest at each wavevector.", "The phonons' mesh has 2,210 wavevectors, and a listed mode's share of the heat is that of all its equivalent wavevectors together. The modes nearest Γ also stand for the longer waves that the mesh misses, so their shares, and those of the lowest frequencies, depend on the mesh. The four-phonon rates are sampled at random, so the lifetime and share of a mode that is scattered mostly that way can be far off.", "Tunnelling between branches is in the conductivity, and is left out of the shares of the heat and of the medians.", "An element's sites are numbered in the order in which the structure lists them.", "Wavevectors q are in the reciprocal axes of the conventional cell.", "The remaining notes are on the crystal's structure and ground state.", "The gap in r²SCAN is typically 20 to 30% too narrow, by our tests."], "caution": "Some of these results are doubtful; see the notes after them.", "structure": {"cell": {"a": 3.962, "b": 5.699, "c": 11.921}, "sites": [["Ca", "2a", 0, 0, 0], ["Mg", "4i", 0, 0, 0.333], ["Se", "2d", 0.5, 0, 0.5], ["Se", "4j", 0.5, 0, 0.1786]], "relaxed_in": "r²SCAN", "starting_structure": "a calculated one from the Alexandria database"}, "values": {"conductivity_W_per_m_K": 3.1, "conductivity_by_axis_W_per_m_K": {"a": 3.5, "b": 3.2, "c": 2.5}, "isotopically_pure_conductivity_W_per_m_K": 3.1, "conductivity_in_100_nm_grains_W_per_m_K": 2.2, "conductivity_by_axis_within_one_100_nm_grain_W_per_m_K": {"a": 2.5, "b": 2.3, "c": 1.9}, "frequency_below_which_heat_is_carried_in_100_nm_grains_cm-1": {"50%": 85, "90%": 175}, "percent_of_heat_by_the_lowest_three_branches_in_100_nm_grains": 57, "lattice_thermal_diffusivity_mm2_per_s": 1.8, "isochoric_heat_capacity_MJ_per_m3_K": 1.75, "heat_carriers": {"median_free_path_nm": 14, "median_speed_km_per_s": 2.7, "median_lifetime_ps": 5.3, "percent_of_heat_capacity_that_carries_half_the_heat": 1.3}, "frequency_below_which_heat_is_carried_cm-1": {"50%": 62, "90%": 154}, "percent_of_heat_by_frequency_cm-1": {"0 to 25": 18, "25 to 50": 25, "50 to 75": 16, "75 to 100": 15, "100 to 125": 11, "125 to 150": 5, "150 to 175": 4, "175 to 200": 1, "200 to 225": 1, "over 225": 4}, "percent_of_heat_by_branch": {"1": 25, "2": 26, "3": 18, "4": 6, "5": 5, "6": 3, "7 to 18": 17}, "modes_that_carry_the_most_heat": [{"branch": 2, "at": "q = (0, 1/13, 0)", "equivalent_wavevectors": 2, "frequency_cm-1": 14, "speed_km_per_s": 3.0, "lifetime_ps": 290, "percent_of_heat": 4.2}, {"branch": 2, "at": "q = (1/17, 0, 0)", "equivalent_wavevectors": 2, "frequency_cm-1": 15, "speed_km_per_s": 3.0, "lifetime_ps": 220, "percent_of_heat": 3.7}, {"branch": 1, "at": "q = (1/17, 1/13, 1/5)", "equivalent_wavevectors": 8, "frequency_cm-1": 27, "speed_km_per_s": 3.0, "lifetime_ps": 71, "percent_of_heat": 3.7}, {"branch": 2, "at": "q = (1/17, 0, 1/5)", "equivalent_wavevectors": 4, "frequency_cm-1": 23, "speed_km_per_s": 3.0, "lifetime_ps": 120, "percent_of_heat": 3.6}, {"branch": 3, "at": "q = (1/17, 0, 0)", "equivalent_wavevectors": 2, "frequency_cm-1": 27, "speed_km_per_s": 5.3, "lifetime_ps": 35, "percent_of_heat": 1.9}, {"branch": 3, "at": "q = (0, 0, 1/5)", "equivalent_wavevectors": 2, "frequency_cm-1": 30, "speed_km_per_s": 5.3, "lifetime_ps": 30, "percent_of_heat": 1.8}, {"branch": 1, "at": "q = (0, 1/13, 0)", "equivalent_wavevectors": 2, "frequency_cm-1": 13, "speed_km_per_s": 2.9, "lifetime_ps": 130, "percent_of_heat": 1.8}, {"branch": 1, "at": "q = (1/17, 0, 1/5)", "equivalent_wavevectors": 4, "frequency_cm-1": 22, "speed_km_per_s": 2.8, "lifetime_ps": 60, "percent_of_heat": 1.6}], "heat_capacity_weighted_anharmonic_linewidth_percent_of_frequency": 4.9, "that_linewidth_without_four_phonon_scattering_percent": 3.1, "cubic_forces_at_classical_thermal_displacements_percent_of_harmonic": 19, "four_phonon_percent_of_heat_carrying_phonons_scattering": 20, "tunnelling_percent_of_conductivity": 11}, "ground_state": {"method": "r²SCAN", "program": "dft", "energy_above_hull_meV_per_atom": 38, "magnetic_order": "none"}, "notes_on_the_results": {"notes": ["The conductivity would be 30% higher without four-phonon scattering, and unchanged in the relaxation-time approximation.", "Our own correction for the longest sound waves, which phono3py's mesh samples poorly, gives 10% of the conductivity.", "The grains' walls are taken to scatter every phonon. The conductivity in grains includes 0.34 W/(m K) of tunnelling, which was calculated again with the walls' scattering added to the modes' widths. The values by axis within one grain include tunnelling.", "Tunnelling isn't calculated again for the mean values without four-phonon scattering and with one isotope of each element, but is held at 0.34 W/(m K).", "By the fitted force constants, the lowest optical mode at Γ is 86 cm⁻¹, moving the atoms mostly along a, with 92% of its kinetic energy on Se (74% on Se1 and 17% on Se2); and the lowest mode of the waves that double the cell, at the zone-boundary point q = (0, 0, 1), is 61 cm⁻¹, moving the atoms mostly along a, with 93% of its kinetic energy on Se (74% on Se1 and 20% on Se2). A mode can be low because its atoms are heavy, so these shares needn't show which atom is held most loosely.", "At 300 K its phonons are strongly damped. Heat then also shifts their frequencies, which is left out, and can change the value by a third or more.", "A separate calculation of its harmonic spectrum, by frozen waves, found no imaginary mode at its own wavevectors."]}, "run_times": {"this_property": ["Drawing of randomly displaced supercells: 2 s on 4 vCPUs (AMD EPYC).", "r²SCAN single point, 146 runs: from 10 s (18 atoms, 12 k-points) to 30 s (30 atoms, 12 k-points) on 4 vCPUs (AMD EPYC), summing to 49 min.", "r²SCAN single point, 14 runs: from 7 s (18 atoms, 48 k-points) to 18 s (30 atoms, 32 k-points) on 16 vCPUs (AMD EPYC), summing to 2.6 min.", "r²SCAN DFPT permittivity and Born charges with their ground state (6 atoms, 120 k-points, further k-points of its own for the field's response): 17 s on 16 vCPUs (AMD EPYC).", "phono3py and FourPhonon, phonon Boltzmann transport with three-phonon scattering and randomly sampled four-phonon processes, after a fit of force constants to given forces (6 atoms, 2,210 three-phonon q-points): 7.6 min on 16 vCPUs (Intel Xeon).", "Together these used 6.1 vCPU-hours."]}}